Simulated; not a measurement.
{"formula": "CoPd3Au", "space_group": "Cm", "property": "band gap", "method": {"name": "HSE06, without phonons or spin–orbit coupling", "program": "dft", "known_error": "In our tests HSE06 closed several narrow gaps, of up to 0.3 eV, and an optical one of 0.75 eV. A zero can also be false where the real crystal has a lower symmetry."}, "notes": ["The remaining notes are on the crystal's structure and ground state.", "r²SCAN puts the magnetic metals Cr, Fe and Co too low in energy beside many of their compounds, so one that has been made can seem unstable, most of all where that element is among its competing phases.", "r²SCAN can give a metal moments that are too large, or that the real one lacks, and can choose the wrong order."], "structure": {"cell": {"a": 14.272, "b": 3.856, "c": 5.548, "beta": 102.75}, "sites": [["Co", "2a", 0, 0, 0], ["Co", "2a", 0.0016, 0, 0.4825], ["Pd", "2a", 0.1962, 0, 0.585], ["Pd", "2a", 0.406, 0, 0.2032], ["Pd", "2a", 0.5933, 0, 0.7754], ["Pd", "2a", 0.5952, 0, 0.2808], ["Pd", "2a", 0.8017, 0, 0.3938], ["Pd", "2a", 0.8015, 0, 0.8946], ["Au", "2a", 0.1981, 0, 0.0851], ["Au", "2a", 0.4021, 0, 0.7001]], "relaxed_in": "r²SCAN", "starting_structure": "a calculated one from the Alexandria database"}, "values": {"band_gap_eV": 0.0}, "ground_state": {"method": "r²SCAN", "program": "dft", "energy_above_hull_meV_per_atom": 41, "band_gap_eV": 0.0, "band_gap_with_spin_orbit_eV": 0.0, "magnetic_order": "ferromagnetic"}, "notes_on_the_results": {"notes": ["Neither spin has a gap at the Fermi level in HSE06."]}, "run_times": {"this_property": ["HSE06 single point with band energies (10 atoms, 135 k-points, bands at 15 k-points, spin-polarised): 3.0 min on 16 vCPUs (AMD EPYC).", "HSE06 single point (10 atoms, 135 k-points, spin-polarised): 2.6 min on 16 vCPUs (Intel Xeon).", "Together these used 90 vCPU-minutes."]}}